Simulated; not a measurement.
{"formula": "GaAs", "crystal": "GaAs", "space_group": "F-43m", "property": "how much a point defect lowers the lattice thermal conductivity", "of": {"defect": "O on As's site", "site": "4c (0.25, 0.25, 0.25)", "charge": -1, "unpaired_electrons": 0, "guest's_distance_from_that_site_in_r²SCAN_Å": 0.8, "masses_amu": {"O": 16.0, "As": 74.9}, "1e20_per_cm3_as_percent_of_the_atoms": 0.23}, "series": ["Defects on As's site in GaAs, at a charge of −1, as scatterers of heat", "O on As's site in GaAs, at each charge, as a scatterer of heat", "O on As's site in different crystals, at a charge of −1, as a scatterer of heat"], "method": {"programs": "VASP 6.6.1 for the forces, phono3py 4.13 for three-phonon scattering and the Boltzmann equation, FourPhonon 1.3 for four-phonon scattering, and our own scripts for the sum over the three lowest branches, isotope scattering (by Tamura's formula), relaxations, force constants and T-matrix", "steps": ["The defect's spin and starting structure were taken from a separate search of ours in VASP, among several structures. By that search's energies in r²SCAN, set against HSE06's band edges, this is its stable charge for Fermi levels from 0.87 to 1.36 eV above the valence-band top, in a gap of 1.36 eV.", "It was relaxed in r²SCAN in supercells of 64 and 216 sites, and from r²SCAN's structure in HSE06 and in PBEsol in 64, each at that method's own lattice constants, in a uniform background charge. Since one k-point can distort a defect in the small supercell, r²SCAN relaxed it there with 4 symmetric ones, and the force that one alone then leaves was taken out of the other two methods' relaxations. Its distances and stretching constants are given for the large supercell in r²SCAN, and for the small one in the other two.", "In each of those, force constants were calculated for the guest and its first neighbours, and for any far-moved or spin-bearing atoms and their neighbours, by moves of ±0.02 Å, with symmetry used for equivalent atoms. In r²SCAN's small supercell that was done for the nearest 18 atoms, out to about the second neighbours, and every method takes the outer ones' part from there. HSE06 and PBEsol take the change from the small supercell to the large one from r²SCAN. Further out, to about 11 Å, the change in the force constants comes from the defect's strain and the pure crystal's third-order constants.", "Each phonon's rate of scattering is the T-matrix's, which holds to all orders for one defect in an endless crystal (after Mingo and others, 2010). It's averaged over the defect's orientations, multiplied by the concentration, and added to the phonon's other rates. A rate that is given for a frequency is a weighted mean over the phonons within about 12% of it, each scaled to it as the fourth power (or within about 20% and as the square, for the pure crystal's). So near a sharp resonance it can be far from the rate at that very frequency. Mass and bonds interfere, so their separate parts don't add up to the whole. A resonance here is a frequency at which one scattering channel's phase shift rises through an odd multiple of π/2, where that channel scatters as strongly as it can. It may be sharp or very broad, and is counted only if the shift goes on by at least 0.1π before it falls back. The shifts are found with the crystal's spectrum smoothed over about 0.2% of its highest frequency, so a resonance that needs a sharper feature of that spectrum, such as a flat band's edge, isn't counted. In 200 tests on coarser grids of frequencies and wavevectors, 96% gave the same result within 3%. In the others the lowest resonance moved by up to 60%, or was found on only one grid.", "The pure crystal was relaxed in each method, at 0 K and with no thermal expansion. HSE06's was relaxed in r²SCAN with the hybrid's change in the forces and stress added, as found in a supercell of 64 atoms.", "Its harmonic force constants come from moving each atom by ±0.02 Å, in r²SCAN in a supercell of 216 atoms. HSE06's and PBEsol's are those, plus the method's own difference from r²SCAN in 64 atoms. Each supercell has one k-point, away from Γ, and a cutoff of 420 eV. The host's Ga has its d shell in the PAW core. The dipoles' long-range part has VASP's Born charges in PBEsol, and the electronic permittivity in r²SCAN from our DFT code. It's multiplied by 1.01 in HSE06 and 0.88 in PBEsol, as fitted to their distant force constants.", "Its third- and fourth-order constants were fitted to the forces in small, randomly shaken supercells, in r²SCAN and in PBEsol. HSE06 has no fit of its own. It takes r²SCAN's, with the third order multiplied by 1.03, the ratio of the two methods' cubic forces in one shaken supercell.", "The conductivity is the lattice's alone, with three-phonon, four-phonon and natural isotope scattering, and is a mean over directions unless one is named. Relaxation times were summed over a mesh of 29,791 wavevectors, except in the three lowest branches, which our own script summed over 6,000 distinct ones that crowd towards Γ. There the three- and four-phonon rates are interpolated, with the three-phonon ones near Γ calculated on meshes two and four times as fine. For longer waves than were calculated, both are taken to fall as the square of the frequency. What the full solution of the Boltzmann equation adds to the relaxation times' result was taken from a mesh of 9,261 wavevectors, and the tunnelling between branches was added."], "known_error": "This method missed our pass mark against measurements at 300 K. For 11 impurities that give few free carriers, r²SCAN's added thermal resistivity is typically off by a factor of 1.6, either way, where the mark was 1.5. The worst three are off by 2.5 to 3, and the conductivity itself typically by 22%. Of 21 pairs of their samples that differ clearly, 15 are in the right order. A twelfth impurity gave no result. It's much worse for dopants that give free carriers. For five in Si, 3C-SiC and GaN, the measured added resistivity is typically four times r²SCAN's, and can be far more, probably because the carriers' own scattering is left out. So these values aren't those of a crystal with that many free carriers. The change in the force constants is cut off beyond the nearest atoms, in every method alike. Against r²SCAN's own forces for a frozen sound wave, on ten dopants, that put the bonds' part of the scattering off by about 10% in the middle of the acoustic band, and by a typical factor of 1.5 (2.7 at worst) at the lowest frequencies tested, either way. Against published calculations of 12 defects, r²SCAN's added resistivity is within 40% for nine. For three shallow dopants it's about two to four times smaller than theirs, which we haven't explained."}, "results": {"r²SCAN": {"mean_conductivity_at_300_K_without_free_carriers_W_per_m_K": {"pure": 43.2, "1e17 per cm³": 42.9, "1e18 per cm³": 41.1, "1e19 per cm³": 32.5, "1e20 per cm³": 15.2, "1e21 per cm³": 4.5}, "defects_per_cm3_that_lower_it_by": {"a tenth": 2.5e+18, "half": 4.4e+19}, "with_1e20_defects_per_cm3": {"fall_at_300_K_percent": 65, "added_thermal_resistivity_at_300_K_m_K_per_kW": 42, "conductivity_at_300_K_with_part_of_the_scattering_W_per_m_K": {"the change of mass alone": 37.2, "the change of the bonds alone": 14.2}, "other_conductivities_W_per_m_K": {"at 200 K": {"pure": 70.5, "with_defects": 19.2}, "at 400 K": {"pure": 30.7, "with_defects": 12.8}, "at 600 K": {"pure": 19.0, "with_defects": 9.7}, "with boundaries that limit free paths to 20 nm, at 300 K": {"pure": 7.19, "with_defects": 4.83}, "with boundaries that limit free paths to 100 nm, at 300 K": {"pure": 16.6, "with_defects": 8.06}, "with boundaries that limit free paths to 1000 nm, at 300 K": {"pure": 31.2, "with_defects": 10.7}}, "below_which_half_of_the_heat_is_carried_by_relaxation_times_at_300_K": {"frequency_THz": {"pure": 1.8}, "free_path_nm": {"pure": 190}}, "mean_scattering_rates_of_phonons_at_300_K_per_ns": {"0.5 THz": {"by_the_defects": 1.1, "by_their_mass_alone": 0.0076, "by_their_bonds_alone": 1.1, "in_the_pure_crystal": 2.2}, "1 THz": {"by_the_defects": 140, "by_their_mass_alone": 0.13, "by_their_bonds_alone": 140, "in_the_pure_crystal": 4.8}, "1.5 THz": {"by_the_defects": 42, "by_their_mass_alone": 0.75, "by_their_bonds_alone": 43, "in_the_pure_crystal": 9.0}, "2 THz": {"by_the_defects": 46, "by_their_mass_alone": 3.9, "by_their_bonds_alone": 65, "in_the_pure_crystal": 30}, "3 THz": {"by_the_defects": 97, "by_their_mass_alone": 19, "by_their_bonds_alone": 100, "in_the_pure_crystal": 49}, "4 THz": {"by_the_defects": 61, "by_their_mass_alone": 6.5, "by_their_bonds_alone": 77, "in_the_pure_crystal": 85}}}, "lowest_resonance": {"frequency_THz": 1.1}, "the_guest's_neighbours": [{"to": "2 Ga", "distance_Å": 1.94, "stretching_constant_eV_per_Å2": 6.9}, {"to": "1 Ga", "distance_Å": 2.03, "stretching_constant_eV_per_Å2": 3.7}, {"to": "1 Ga", "distance_Å": 3.14, "stretching_constant_eV_per_Å2": 0.2}], "As's_neighbours_in_the_pure_crystal": [{"to": "4 Ga", "distance_Å": 2.46, "stretching_constant_eV_per_Å2": 5.9}], "principal_stiffnesses_against_moving_that_atom_alone_eV_per_Å2": {"O": [2.5, 10.2, 15.1], "As in the pure crystal": [11.4, 11.4, 11.4]}}, "HSE06": {"mean_conductivity_at_300_K_without_free_carriers_W_per_m_K": {"pure": 46.9, "1e17 per cm³": 46.7, "1e18 per cm³": 44.8, "1e19 per cm³": 35.2, "1e20 per cm³": 16.6, "1e21 per cm³": 5.28}, "defects_per_cm3_that_lower_it_by": {"a tenth": 2.6e+18, "half": 4.3e+19}, "with_1e20_defects_per_cm3": {"fall_at_300_K_percent": 65, "added_thermal_resistivity_at_300_K_m_K_per_kW": 39, "conductivity_at_300_K_with_part_of_the_scattering_W_per_m_K": {"the change of mass alone": 40.3, "the change of the bonds alone": 15.6}, "other_conductivities_W_per_m_K": {"at 200 K": {"pure": 76.5, "with_defects": 21.2}, "at 400 K": {"pure": 33.4, "with_defects": 13.8}, "at 600 K": {"pure": 20.8, "with_defects": 10.5}, "with boundaries that limit free paths to 20 nm, at 300 K": {"pure": 7.42, "with_defects": 4.93}, "with boundaries that limit free paths to 100 nm, at 300 K": {"pure": 17.3, "with_defects": 8.25}, "with boundaries that limit free paths to 1000 nm, at 300 K": {"pure": 33.3, "with_defects": 11.2}}, "below_which_half_of_the_heat_is_carried_by_relaxation_times_at_300_K": {"frequency_THz": {"pure": 1.8}, "free_path_nm": {"pure": 220}}, "mean_scattering_rates_of_phonons_at_300_K_per_ns": {"0.5 THz": {"by_the_defects": 0.61, "by_their_mass_alone": 0.0072, "by_their_bonds_alone": 0.61, "in_the_pure_crystal": 1.9}, "1 THz": {"by_the_defects": 40, "by_their_mass_alone": 0.12, "by_their_bonds_alone": 41, "in_the_pure_crystal": 4.4}, "1.5 THz": {"by_the_defects": 65, "by_their_mass_alone": 0.7, "by_their_bonds_alone": 66, "in_the_pure_crystal": 7.9}, "2 THz": {"by_the_defects": 46, "by_their_mass_alone": 3.6, "by_their_bonds_alone": 65, "in_the_pure_crystal": 27}, "3 THz": {"by_the_defects": 97, "by_their_mass_alone": 20, "by_their_bonds_alone": 100, "in_the_pure_crystal": 50}, "4 THz": {"by_the_defects": 65, "by_their_mass_alone": 6.6, "by_their_bonds_alone": 77, "in_the_pure_crystal": 70}}}, "lowest_resonance": {"frequency_THz": 1.3}, "the_guest's_neighbours": [{"to": "2 Ga", "distance_Å": 1.95, "stretching_constant_eV_per_Å2": 6.5}, {"to": "1 Ga", "distance_Å": 2.03, "stretching_constant_eV_per_Å2": 3.5}, {"to": "1 Ga", "distance_Å": 3.15, "stretching_constant_eV_per_Å2": 0.2}], "As's_neighbours_in_the_pure_crystal": [{"to": "4 Ga", "distance_Å": 2.45, "stretching_constant_eV_per_Å2": 6.1}], "principal_stiffnesses_against_moving_that_atom_alone_eV_per_Å2": {"O": [2.7, 10.6, 15.6], "As in the pure crystal": [11.9, 11.9, 11.9]}}, "PBEsol": {"mean_conductivity_at_300_K_without_free_carriers_W_per_m_K": {"pure": 36.9, "1e17 per cm³": 36.6, "1e18 per cm³": 35.0, "1e19 per cm³": 28.3, "1e20 per cm³": 12.4, "1e21 per cm³": 2.8}, "defects_per_cm3_that_lower_it_by": {"a tenth": 2.6e+18, "half": 4.4e+19}, "with_1e20_defects_per_cm3": {"fall_at_300_K_percent": 66, "added_thermal_resistivity_at_300_K_m_K_per_kW": 53, "conductivity_at_300_K_with_part_of_the_scattering_W_per_m_K": {"the change of mass alone": 32.7, "the change of the bonds alone": 11.5}, "other_conductivities_W_per_m_K": {"at 200 K": {"pure": 61.0, "with_defects": 15.0}, "at 400 K": {"pure": 26.2, "with_defects": 10.7}, "at 600 K": {"pure": 16.1, "with_defects": 8.2}, "with boundaries that limit free paths to 20 nm, at 300 K": {"pure": 6.14, "with_defects": 4.24}, "with boundaries that limit free paths to 100 nm, at 300 K": {"pure": 13.6, "with_defects": 7.12}, "with boundaries that limit free paths to 1000 nm, at 300 K": {"pure": 25.8, "with_defects": 9.52}}, "below_which_half_of_the_heat_is_carried_by_relaxation_times_at_300_K": {"frequency_THz": {"pure": 1.6}, "free_path_nm": {"pure": 250}}, "mean_scattering_rates_of_phonons_at_300_K_per_ns": {"0.5 THz": {"by_the_defects": 55, "by_their_mass_alone": 0.0093, "by_their_bonds_alone": 58, "in_the_pure_crystal": 1.9}, "1 THz": {"by_the_defects": 23, "by_their_mass_alone": 0.16, "by_their_bonds_alone": 23, "in_the_pure_crystal": 5.0}, "1.5 THz": {"by_the_defects": 22, "by_their_mass_alone": 1.1, "by_their_bonds_alone": 38, "in_the_pure_crystal": 11}, "2 THz": {"by_the_defects": 57, "by_their_mass_alone": 5.6, "by_their_bonds_alone": 66, "in_the_pure_crystal": 44}, "3 THz": {"by_the_defects": 86, "by_their_mass_alone": 23, "by_their_bonds_alone": 85, "in_the_pure_crystal": 70}, "4 THz": {"by_the_defects": 100, "by_their_mass_alone": 6.6, "by_their_bonds_alone": 120, "in_the_pure_crystal": 130}}}, "lowest_resonance": {"frequency_THz": 0.61}, "the_guest's_neighbours": [{"to": "2 Ga", "distance_Å": 1.96, "stretching_constant_eV_per_Å2": 6.6}, {"to": "1 Ga", "distance_Å": 2.04, "stretching_constant_eV_per_Å2": 3.8}, {"to": "1 Ga", "distance_Å": 3.11, "stretching_constant_eV_per_Å2": 0.2}], "As's_neighbours_in_the_pure_crystal": [{"to": "4 Ga", "distance_Å": 2.46, "stretching_constant_eV_per_Å2": 5.9}], "principal_stiffnesses_against_moving_that_atom_alone_eV_per_Å2": {"O": [1.7, 9.9, 15.0], "As in the pure crystal": [10.9, 10.9, 10.9]}}}, "agreement": "At 300 K, 1e20 of these defects per cm³ lower the mean conductivity by 65% in r²SCAN, 65% in HSE06 and 66% in PBEsol. So the methods roughly agree on the added resistivity, whose largest value is 1.36 times the smallest. Beside that of the As that it replaces, the guest's mean stiffness is 19% lower in r²SCAN, 19% lower in HSE06 and 19% lower in PBEsol. In every method the change of the bonds alone scatters more than that of mass. The lowest resonance is at 1.1 THz in r²SCAN, 1.3 THz in HSE06 and 0.61 THz in PBEsol.", "structure": {"host": {"cell_in_Å": {"r²SCAN": {"a": 5.672}, "HSE06": {"a": 5.667}, "PBEsol": {"a": 5.683}}, "sites_in_r²SCAN": [["Ga", "4a", 0.0, 0.0, 0.0], ["As", "4c", 0.25, 0.25, 0.25]], "starting_structure": "a measured one from the Crystallography Open Database"}, "the_guest's_place_in_r²SCAN_as_fractions_of_the_cell": [0.301, 0.372, 0.301], "nearby_atoms_in_r²SCAN_in_Å_from_the_guest_with_x_along_a_and_y_in_the_plane_of_a_and_b": [["O", 0.0, 0.0, 0.0], ["Ga", 1.03, 0.8, -1.45], ["Ga", -1.44, 0.8, 1.03], ["Ga", 0.3, -1.98, 0.3], ["Ga", -1.5, -2.32, -1.5], ["As", -0.22, 2.19, 2.59], ["As", 2.59, 2.19, -0.22], ["As", 2.37, -0.79, 2.37], ["As", -0.3, 2.13, -3.06], ["As", -3.06, 2.13, -0.3], ["As", 2.41, -0.66, -2.99], ["As", -3.0, -0.66, 2.42], ["Ga", 1.16, 3.61, 1.16], ["Ga", 3.91, 0.69, 1.22], ["Ga", 1.22, 0.69, 3.92], ["As", -0.3, -3.41, 2.39], ["As", 2.39, -3.42, -0.3], ["As", -2.97, -0.8, -2.97], ["Ga", -1.71, 3.6, -1.71]]}, "notes": {"on all the methods": ["These values are for this defect alone, spread at random, with no clusters or precipitates. The higher concentrations may be far more than the crystal can dissolve.", "A charged defect comes with free carriers or with other defects that balance its charge, and their own scattering is left out, as is any heat that carriers conduct. For a shallow dopant, the free carriers can scatter more than the dopant does.", "The charge's pull on the ions is included only within the supercell. In 16 tests in r²SCAN, carrying it on to 11 Å by Coulomb's law typically raised the added resistivity by about 10% (from −4 to +21%), so it's probably a little low here, unless other charges screen that pull. The rates at the lowest frequencies typically rose by half, and at most nearly threefold, while some others fell. In 56 more tests it moved the lowest resonance by over 10% in about a tenth, and at most by a factor of two.", "In r²SCAN the guest has moved 0.8 Å off the site of the As that it replaces, so it isn't a plain substitution.", "Spin–orbit coupling is left out.", "In r²SCAN, the added resistivity at 1e20 per cm³ changes by 1.2% without the finest mesh of wavevectors, by relaxation times, and by 0.8% if the second neighbours' own force constants come from the strain alone.", "In the small supercell, one k-point leaves a force of up to 0.13 eV/Å in r²SCAN on the structure that was relaxed with several. So the defect feels its periodic images strongly there, and the other methods' differences from r²SCAN are less sure.", "The pure crystal's own force constants and scattering rates were calculated once beforehand, in 113 core-hours, which the runs below leave out.", "VASP prints its BRMIX warning once in a charged cell's first, rough run, since that starts from neutral atoms' density. That one is harmless."], "on r²SCAN": ["One distortion of the atoms around the defect is nearly unstable, with 4.7% of its stiffness in the pure crystal. Small errors in the force constants then matter much, so these values are rough."], "on PBEsol": ["An atom beside the defect is held so loosely that it would move by 0.32 Å (root mean square) along its softest direction at 300 K, against 0.10 Å in the pure crystal. Harmonic force constants describe that poorly, so these values are rough."]}, "run_times": ["r²SCAN relaxation in VASP, 2 runs (64 to 216 atoms): 900 to 1,001 s each on 32 vCPUs (AMD EPYC, Intel Xeon).", "r²SCAN relaxation in VASP (64 atoms): 88 s on 16 vCPUs (Intel Xeon).", "r²SCAN force constants in VASP (64 atoms): 3,071 s on 16 vCPUs (AMD EPYC).", "the change in the force constants, and the supercell's stability, 4 runs: 1 to 2 s each on 4 vCPUs (AMD EPYC, Intel Xeon).", "r²SCAN force constants in VASP, 8 runs (216 atoms): 1,183 to 2,619 s each on 32 vCPUs (AMD EPYC, Intel Xeon).", "the change in the force constants, matched between the supercells, 3 runs: 2 s each on 4 vCPUs (AMD EPYC).", "the T-matrix, and the Boltzmann equation in phono3py, 3 runs: 342 to 374 s each on 16 vCPUs (AMD EPYC, Intel Xeon).", "the scattering's phase shifts, for any resonances, 3 runs: 70 to 79 s each on 16 vCPUs (Intel Xeon).", "HSE06 relaxation in VASP (64 atoms): 318 s on 16 vCPUs (AMD EPYC).", "HSE06 force constants in VASP, 2 runs (64 atoms): 1,366 to 2,151 s each on 16 vCPUs (AMD EPYC).", "PBEsol relaxation in VASP (64 atoms): 94 s on 16 vCPUs (AMD EPYC).", "PBEsol force constants in VASP (64 atoms): 683 s on 16 vCPUs (Intel Xeon)."]}